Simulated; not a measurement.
{"formula": "CeCo5P3", "space_group": "Pnma", "property": "relaxed structure and formation energy", "method": {"name": "r²SCAN", "program": "dft", "known_error": "On compounds other than oxides and halides in our tests, it missed measured formation enthalpies by 0.06 eV per atom and volumes by 1.6% on average. Its competing phases and elements may have used any of our builds. Put on one zero, their energies agreed within 0.13 meV per atom in nine of ten, but about one magnetic run in fifty ended in another state."}, "notes": ["A learned potential took the relaxation's first steps, and DFT finished it. No distortion of lower symmetry was looked for, except any that an order of spins or orbitals brings, so the crystal may be unstable against one.", "The hull is built from a list of measured and predicted phases of these elements, in the same method. Most of those were relaxed by a learned potential and then loosely by DFT, which in a few left the potential's cell as it was.", "In our tests the cohesive energies of 22 transition metals missed by 0.4 eV per atom on average, and a compound carries its elements' errors in proportion.", "A label such as Co1 counts that element's sites, in the structure's order.", "The formation energy is relative to fcc Ce, ferromagnetic fcc Co (lower in r²SCAN than its usual form) and black P (measured enthalpies usually start from red P or else from white P, which lies higher).", "r²SCAN leaves the 4f electron of trivalent Ce at the Fermi level, which can make an insulator a metal. A partly filled 4f shell has several states in r²SCAN, and a calculation can end in one that is up to 0.1 eV per atom above the lowest. r²SCAN puts the magnetic metals Cr, Fe and Co too low in energy beside many of their compounds, so one that has been made can seem unstable, most of all where that element is among its competing phases. In our tests, the formation energies of CoSb, Co₂P, Zr₂Co, HfCo₂, FeGe, FeSi and Cr₃Si lay about 0.1 to 0.2 eV per atom above measured ones, but those of Pt's alloys with Cr or Fe (CrPt₃, FePt, FePt₃ and Fe₃Pt) lay about as far below.", "r²SCAN's large moments can open a gap in a chalcogenide or pnictide of Fe, Co or Ni that is really a metal, as FeSe is, though a real gap may also be over twice as wide.", "r²SCAN can choose the wrong magnetic order, or give one to a crystal that really has none."], "values": {"formation_energy_eV_per_atom": -0.743, "energy_above_hull_meV_per_atom": 0, "cohesive_energy_eV_per_atom": 4.94, "band_gap_eV": 0.05, "gap_is_direct": false, "least_direct_gap_eV": 0.07, "density_g_per_cm3": 7.86, "volume_Å3_per_atom": 12.39, "magnetic_order": "antiferromagnetic", "kind_of_order_is_decided_in_this_method": true, "net_moment_μB_per_formula_unit": 0.0, "dimensions_of_bonding": 3, "is_polar": false, "nearest_neighbours_Å": {"Co–P": 2.12, "Ce–P": 2.84}, "neighbours": {"Ce": "6 P (2 at 2.84, 2 at 2.87 and 2 at 2.91 Å), 11 Co at 2.87 to 3.25 Å and 2 Ce at 3.71 Å [CeP₆ trigonal prism; 2 more P at 3.60 to 3.69 Å]", "Co1 and Co2": "4 P at 2.17 to 2.33 Å, 5 Co at 2.55 to 2.78 Å and 3 Ce at 3.00 to 3.14 Å [CoP₄ tetrahedron, angles 105 to 114°]", "Co3": "4 P (1 at 2.12, 1 at 2.15 and 2 at 2.25 Å), 7 Co at 2.51 to 2.75 Å and 1 Ce at 2.95 Å [CoP₄ tetrahedron, angles 98 to 113°]", "Co4": "4 P (1 at 2.32, 2 at 2.33 and 1 at 2.36 Å), 5 Co (1 at 2.56, 2 at 2.68 and 2 at 2.76 Å) and 3 Ce (2 at 2.87 and 1 at 3.09 Å) [CoP₄ tetrahedron, angles 106 to 115°]", "Co5": "5 P (1 at 2.21, 2 at 2.49 and 2 at 2.58 Å), 8 Co at 2.58 to 2.78 Å and 1 Ce at 3.25 Å", "P1": "7 Co (5 at 2.15 to 2.26 and 2 at 2.58 Å) and 2 Ce at 2.87 Å", "P2 and P3": "7 Co at 2.12 to 2.49 Å and 2 Ce at 2.84 to 2.91 Å"}, "lowest_mixture_of_other_formulas": [{"formula": "Ce2Co12P7", "space_group": "P-6", "share_of_atoms": 0.778, "formation_energy_eV_per_atom": -0.7, "structure_is_from": "the Materials Project"}, {"formula": "CeCo3P2", "space_group": "Pmmn", "share_of_atoms": 0.222, "formation_energy_eV_per_atom": -0.864, "structure_is_by_analogy": true}], "energy_above_that_mixture_meV_per_atom": -7}, "structure": {"cell": {"a": 11.687, "b": 3.707, "c": 10.293}, "sites": [["Ce", "4c", 0.2009, 0.25, 0.0825], ["Co", "4c", 0.1744, 0.25, 0.7793], ["Co", "4c", 0.1976, 0.25, 0.3844], ["Co", "4c", 0.4328, 0.25, 0.9684], ["Co", "4c", 0.4867, 0.25, 0.5928], ["Co", "4c", 0.4919, 0.25, 0.2099], ["P", "4c", 0.1117, 0.25, 0.5813], ["P", "4c", 0.3657, 0.25, 0.7768], ["P", "4c", 0.3937, 0.25, 0.3935]], "relaxed_in": "r²SCAN", "before_relaxation": {"source": "a calculated one from the Materials Project", "space_group": "Pnma", "cell": {"a": 11.655, "b": 3.71, "c": 10.297}, "sites": [["Ce", "4c", 0.1999, 0.25, 0.0832], ["Co", "4c", 0.1734, 0.25, 0.7795], ["Co", "4c", 0.1982, 0.25, 0.3844], ["Co", "4c", 0.4329, 0.25, 0.97], ["Co", "4c", 0.4854, 0.25, 0.596], ["Co", "4c", 0.4906, 0.25, 0.209], ["P", "4c", 0.1121, 0.25, 0.5807], ["P", "4c", 0.3649, 0.25, 0.7783], ["P", "4c", 0.3944, 0.25, 0.3938]]}}, "notes_on_the_results": {"notes": ["Through its 6 P, Ce shares faces with 2 Ce, edges with 12 Co, and corners with 18 Co. Through their 4 P, Co1, Co2 and Co4 each share edges with 3 Ce and 5 Co, and corners with 2 Ce and 14 Co (Co–P–Co 103 to 150°). Through its 4 P, Co3 shares edges with 1 Ce and 7 Co, and corners with 6 Ce and 10 Co (Co–P–Co 103 to 138°). Through its 5 P, Co5 shares edges with 2 Ce and 10 Co, and corners with 6 Ce and 10 Co (Co–P–Co 119 to 142°).", "Another structure of this formula, one built by analogy with a form of LaCo₅P₃, in space group Cmcm, lies 24 meV per atom above the crystal.", "The relaxed crystal is itself among the listed phases, one from the Materials Project, and the Materials Project or the COD lists a sample in its space group.", "The band gap is indirect, from the zone-boundary point k = (0, 0, 0.5) to Γ. The least direct gap lies at Γ. Here k is in the reciprocal axes of the conventional cell."]}, "run_times": {"relaxation_and_ground_state": ["The learned potential PET-OMat, first guess at the structure, which DFT may not use (36 atoms): 11 s on 4 vCPUs (Intel Xeon).", "r²SCAN single point (36 atoms, 24 k-points, spin-polarised): 2.2 min on 4 vCPUs (Intel Xeon).", "r²SCAN single point, 95 runs: from 22 s (36 atoms, 84 k-points, light settings) to 5.9 min (36 atoms, 84 k-points, spin-polarised, light settings) on 16 vCPUs, summing to 2.1 h.", "r²SCAN relaxation, 3 runs (36 atoms, 90 k-points, spin-polarised): from 55 s (6 steps) to 2.9 min (5 steps) on 16 vCPUs, summing to 5.8 min.", "r²SCAN single point (36 atoms, 84 k-points, spin-polarised, light settings): 13 min on 16 vCPUs (Intel Xeon).", "r²SCAN single point (36 atoms, 84 k-points, spin-polarised, light settings): 7.3 min on 32 vCPUs (AMD EPYC).", "r²SCAN single point, with its SCF unconverged (36 atoms, 84 k-points, spin-polarised, light settings): 9.4 min on 16 vCPUs (AMD EPYC).", "r²SCAN single point with band energies, 2 runs (36 atoms, 216 k-points, spin-polarised): 95 s (bands at 27 k-points) and 6.4 min (bands at 117 k-points) on 16 vCPUs.", "Together these used 48 vCPU-hours."]}}